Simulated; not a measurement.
{"formula": "HfF4", "space_group": "P4_2/m", "property": "phonon spectrum", "method": {"name": "harmonic phonons by finite displacements in r²SCAN", "program": "The DFT code for the forces and phonopy 4.13 for the interpolation, with our own scripts for the force constants and sums", "known_error": "In our tests of r²SCAN on insulators without moments, the highest optical frequency at Γ, without any longitudinal shift, was typically 1.3% from the measured one (91 crystals) and the entropy at 298 K 1.2% (62), with nine in ten within about 6 and 4%, but one soft polar mode was 30% too low."}, "notes": ["The force constants are from frozen waves at 6 distinct wavevectors, on a superlattice that is at least 15 Å across.", "The LO–TO splitting is from Born charges and ε∞ found by perturbation theory with r²SCAN.", "The optical frequencies at Γ are without the shift of the longitudinal modes.", "The sums over the modes are given whether or not the crystal survives to each temperature, and leave out anharmonicity and thermal expansion.", "An instability between the calculated wavevectors could be missed, as could a weak one to a uniform strain.", "The Debye temperature is that of a Debye spectrum with the same mean frequency, and can lie far from the usual one, which rests on the sound waves.", "The dispersion's lines are in the reciprocal axes of the conventional cell, and run from Γ up to the wave that doubles the primitive cell. A point with * is interpolated, which is least sure for the lowest branches, and can make a real mode imaginary. At ζ = 0 the longitudinal modes have their shift for that direction. Only the lowest and the highest modes are listed, and … stands for the rest.", "The values leave out spin–orbit coupling.", "The remaining notes are on the crystal's structure and ground state.", "The gap of a halide in r²SCAN is typically 25 to 35% too narrow, by our tests."], "values": {"has_imaginary_modes": false, "highest_frequency_cm-1": 649, "optical_frequencies_at_gamma_cm-1": [62, 62, 70, 70, 75, 77, 98, 114, 114, 114, 117, 122, 123, 140, 140, 141, 143, 151, 160, 160, 160, 171, 171, 179, 181, 181, 181, 187, 196, 196, 198, 199, 200, 203, 203, 206, 215, 215, 224, 224, 226, 226, 229, 240, 240, 242, 242, 242, 245, 247, 248, 258, 261, 262, 262, 266, 270, 270, 276, 279, 285, 285, 285, 307, 328, 331, 331, 336, 336, 355, 355, 358, 359, 359, 360, 369, 382, 384, 387, 392, 404, 404, 404, 407, 407, 411, 413, 420, 420, 426, 437, 440, 440, 441, 445, 445, 448, 458, 461, 461, 468, 473, 482, 482, 486, 486, 510, 510, 511, 512, 572, 605, 605, 622, 631, 631, 643], "highest_longitudinal_frequency_at_gamma_cm-1": 648, "frequencies_at_zone_boundary_cm-1": {"Z": [34, 34, 51, 51, 87, 87, 116, 116, 124, 124, 124, 124, 134, 134, 137, 137, 140, 140, 141, 141, 144, 144, 153, 153, 160, 160, 166, 166, 167, 167, 177, 177, 183, 183, 192, 192, 207, 207, 214, 214, 221, 221, 228, 228, 236, 236, 239, 239, 240, 240, 255, 255, 262, 262, 262, 262, 270, 270, 271, 271, 274, 274, 289, 289, 295, 295, 315, 315, 318, 318, 330, 330, 348, 348, 353, 353, 371, 371, 373, 373, 383, 383, 400, 400, 401, 401, 412, 412, 423, 423, 425, 425, 427, 427, 432, 432, 438, 438, 449, 449, 462, 462, 471, 471, 480, 480, 489, 489, 511, 511, 512, 512, 581, 581, 614, 614, 632, 632, 639, 639], "X": [41, 43, 64, 64, 71, 72, 91, 96, 102, 104, 118, 118, 122, 125, 126, 128, 133, 135, 137, 144, 151, 155, 155, 163, 169, 172, 174, 176, 178, 180, 187, 191, 192, 192, 194, 194, 199, 201, 204, 213, 216, 218, 218, 221, 227, 228, 230, 233, 238, 243, 245, 249, 251, 254, 256, 257, 258, 258, 269, 285, 291, 296, 299, 300, 304, 311, 317, 325, 325, 325, 337, 342, 346, 350, 351, 355, 364, 365, 367, 375, 376, 383, 390, 395, 399, 408, 414, 417, 419, 422, 422, 426, 430, 432, 438, 438, 445, 446, 449, 456, 457, 457, 465, 470, 475, 478, 478, 483, 508, 509, 510, 511, 600, 601, 605, 610, 622, 622, 635, 643], "M": [48, 48, 67, 67, 89, 97, 104, 112, 113, 114, 114, 114, 130, 130, 134, 134, 136, 137, 141, 144, 146, 146, 146, 162, 167, 170, 170, 171, 171, 171, 172, 179, 182, 192, 192, 195, 195, 198, 204, 209, 214, 214, 218, 221, 226, 226, 228, 234, 234, 238, 241, 247, 247, 248, 265, 265, 286, 289, 289, 290, 290, 292, 294, 297, 311, 318, 318, 320, 323, 323, 323, 329, 339, 339, 354, 354, 364, 368, 378, 379, 383, 383, 395, 396, 397, 397, 415, 417, 420, 420, 424, 425, 428, 433, 434, 435, 439, 439, 451, 451, 454, 461, 461, 478, 481, 481, 485, 485, 508, 510, 510, 511, 594, 594, 610, 610, 616, 633, 640, 645], "R": [72, 75, 79, 79, 101, 109, 111, 117, 120, 124, 126, 129, 130, 132, 133, 134, 137, 142, 144, 144, 144, 148, 151, 153, 156, 165, 166, 166, 168, 173, 173, 179, 181, 186, 190, 191, 192, 197, 197, 198, 214, 225, 228, 228, 228, 229, 231, 238, 238, 239, 247, 253, 260, 262, 266, 266, 272, 272, 274, 279, 286, 292, 292, 304, 307, 307, 311, 315, 317, 320, 330, 331, 345, 345, 346, 347, 359, 369, 374, 378, 378, 381, 385, 394, 400, 404, 407, 417, 420, 421, 424, 428, 430, 432, 437, 437, 440, 446, 449, 454, 461, 462, 464, 470, 474, 477, 481, 483, 510, 510, 511, 512, 600, 604, 613, 618, 625, 633, 637, 643], "A": [92, 92, 108, 108, 114, 114, 118, 118, 118, 118, 121, 121, 123, 123, 134, 134, 138, 138, 140, 140, 151, 151, 158, 158, 163, 163, 166, 166, 172, 172, 174, 174, 179, 179, 182, 182, 193, 193, 198, 198, 202, 202, 215, 215, 231, 231, 234, 234, 246, 246, 255, 255, 259, 259, 267, 267, 281, 281, 287, 287, 295, 295, 296, 296, 312, 312, 314, 314, 316, 316, 319, 319, 328, 328, 352, 352, 369, 369, 378, 378, 383, 383, 395, 395, 402, 402, 403, 403, 422, 422, 425, 425, 428, 428, 432, 432, 440, 440, 456, 456, 457, 457, 467, 467, 482, 482, 486, 486, 510, 510, 510, 510, 599, 599, 618, 618, 625, 625, 648, 648]}, "dispersion_cm-1": {"(ζ, 0, 0)": {"ζ = 0": [0, 0, 0, 62, 62, 69, 69, 75, 77, 98, 114, 114, 115, 117, 122, 123, 140, 141, 143, "…", 605, 622, 626, 631, 631, 643], "ζ = 1/4*": [21, 34, 58, 62, 67, 74, 76, 80, 90, 104, 110, 113, 117, 120, 123, "…", 620, 625, 625, 633, 643], "ζ = 1/2": [41, 43, 64, 64, 71, 72, 91, 96, 102, 104, 117, 118, 122, 125, 126, "…", 610, 622, 622, 635, 643]}, "(ζ, ζ, 0)": {"ζ = 0": [0, 0, 0, 62, 62, 69, 69, 75, 77, 98, 114, 114, 115, 117, 122, 123, 140, 141, 143, "…", 605, 622, 626, 631, 631, 643], "ζ = 1/4*": [29, 56, 57, 67, 73, 79, 86, 89, 104, 105, 113, 114, 119, 123, 125, "…", 611, 622, 633, 634, 643], "ζ = 1/2": [48, 48, 67, 67, 89, 97, 105, 112, 113, 114, 114, 115, 130, 130, 134, 134, 136, 137, 141, "…", 610, 610, 616, 633, 640, 645]}, "(0, 0, ζ)": {"ζ = 0": [0, 0, 0, 62, 62, 69, 69, 75, 77, 98, 114, 114, 114, 117, 122, 123, 140, 140, 141, 144, 151, "…", 588, 605, 605, 622, 631, 631, 648], "ζ = 1/4*": [21, 21, 59, 59, 72, 80, 94, 98, 98, 100, 116, 119, 119, 121, 124, 129, 138, 139, 139, 142, "…", 586, 609, 609, 627, 631, 631, 646], "ζ = 1/2": [34, 34, 51, 51, 87, 87, 116, 116, 124, 124, 124, 124, 133, 133, 137, 137, 140, 140, 141, 141, 144, 144, 153, 153, 160, 160, 166, 166, 167, 167, "…", 511, 511, 581, 581, 614, 614, 632, 632, 639, 639]}}, "density_of_states": {"bin_width_cm-1": 40, "percent_of_modes": [0, 3, 6, 10, 11, 10, 9, 7, 6, 7, 10, 8, 5, 0, 2, 4, 1]}, "mean_frequency_cm-1": 303, "mean_frequency_by_element_cm-1": {"Hf": 179, "F": 335}, "debye_temperature_of_the_mean_frequency_K": 582, "widest_gap_cm-1": 60, "branch_groups": [{"branches": 108, "range_cm-1": [0, 489], "kinetic_energy_percent": {"F": 78, "Hf": 22}}, {"branches": 4, "range_cm-1": [507, 512], "kinetic_energy_percent": {"F": 98}}, {"branches": 8, "range_cm-1": [572, 649], "kinetic_energy_percent": {"F": 97}}], "zero_point_energy_meV_per_atom": 56.4, "vibrational_free_energy_meV_per_atom": {"50 K": 56, "100 K": 55, "200 K": 45, "298 K": 27, "600 K": -67, "1000 K": -249}, "vibrational_entropy_J_per_K_mol_atoms": {"50 K": 1.2, "100 K": 5.0, "200 K": 14.0, "298 K": 21.5, "600 K": 37.1, "1000 K": 49.4}, "isochoric_heat_capacity_J_per_K_mol_atoms": {"50 K": 2.9, "100 K": 8.8, "200 K": 16.9, "298 K": 20.5, "600 K": 23.7, "1000 K": 24.5}, "isochoric_specific_heat_at_298_K_J_per_g_K": 0.402, "mean_on_site_force_constant_N_per_m": {"Hf": 440, "F": 148}, "rms_displacement_along_one_axis_at_298_K_Å": {"Hf": 0.057, "F": 0.092}, "rms_displacement_along_one_axis_at_0_K_Å": {"Hf": 0.027, "F": 0.058}, "rms_displacement_by_axis_at_298_K_Å": {"Hf": {"c": 0.058, "perpendicular to c": 0.056}, "F": {"c": 0.096, "perpendicular to c": 0.089}}}, "measured": ["Measured on HfF4 (C2/c): heat capacity 100.4 J/(mol K) (298.15 K).", "Measured on HfF4 (monoclinic, C2/c): standard entropy 27 cal/(mol K), or 22.6 J/(K·mol of atoms) (298 K).", "Measured on HfF4 (monoclinic, C2/c): standard entropy 27 cal/(mol K) (298 K)."], "structure": {"cell": {"a": 7.867, "c": 7.681}, "sites": [["Hf", "8k", 0.1805, 0.3174, 0.2302], ["F", "4i", 0, 0.5, 0.2986], ["F", "4j", 0.1645, 0.4615, 0], ["F", "4j", 0.2084, 0.1717, 0], ["F", "4j", 0.3182, 0.8049, 0], ["F", "8k", 0.0597, 0.7885, 0.193], ["F", "8k", 0.2967, 0.5629, 0.2873]], "relaxed_in": "r²SCAN", "starting_structure": "a calculated one from the Materials Cloud three-dimensional crystals database, as copied in the data set Massive Atomic Diversity"}, "ground_state": {"method": "r²SCAN", "program": "dft", "energy_above_hull_meV_per_atom": 0, "magnetic_order": "none"}, "notes_on_the_results": {"notes": ["The zone's boundary is listed only where a wave doubles the cell. The softest mode there has 70% of its kinetic energy on Hf and 30% on F, and moves the atoms mostly perpendicular to c. F moves furthest."]}, "run_times": {"this_property": ["r²SCAN single point (40 atoms, 32 k-points): 41 s on 4 vCPUs (AMD EPYC).", "r²SCAN single point, 146 runs: from 21 s (40 atoms, 32 k-points) to 74 s (80 atoms, 16 k-points) on 16 vCPUs, summing to 1.9 h.", "r²SCAN DFPT permittivity and Born charges with their ground state (40 atoms, 3×3×3 k-mesh, further k-points of its own for the field's response): 30 s on 16 vCPUs (AMD EPYC).", "phonopy, phonon spectrum and thermal properties from given force constants (40 atoms): 9 s on 4 vCPUs (AMD EPYC).", "phonopy, phonon density of states from given force constants (40 atoms): 4 s on 4 vCPUs (AMD EPYC).", "phonopy, phonon dispersion from given force constants (40 atoms): 3 s on 4 vCPUs (AMD EPYC).", "Together these used 31 vCPU-hours."]}}